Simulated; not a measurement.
{"series": "Responses to fields and strains: ZrO2 with 2n Al on cation sites and n anion vacancies, in a cell of 32 formula units, with the dopants filling adjacent cation planes in turn, normal to the polar phase's b axis, stress-free", "what_changes": "the number n", "about": "These values are gathered from the members' own records, and the series may have further members that aren't given here. A pair of members is compared in the methods that have both. The methods disagree on it if two put it in opposite orders, each by more than any stated margin, and it's otherwise too close to tell if one is within that margin. Signs are counted likewise. A percentage is null where the mean size is within the margin. Agreement between methods doesn't show that they're right.", "quantities": [{"quantity": "the polar phase's mean static permittivity", "methods_and_checks": ["DFT, for one domain at 0 K, from structures that the learned potential PET-MAD proposed. Each functional has its own relaxations. Against measurements, the static permittivity of stress-free cells in r²SCAN+rVV10 had errors of −31 to +145% (8 values) in HfO2 and its alloys and −11 to +27% (6 values) in ZrO2 and its alloys."], "members": [{"member": "n = 0 (Zr32O64)", "r²SCAN+rVV10": 25.0, "r²SCAN": 25.8, "PBEsol": 26.4, "LDA": 24.5, "HSE06": 24.8}, {"member": "n = 1 (Zr30Al2O63)", "r²SCAN+rVV10": 26.9, "r²SCAN": 27.7, "PBEsol": 28.0, "LDA": 26.6, "HSE06": 26.5}, {"member": "n = 2 (Zr28Al4O62)", "note": "In every method the polar cell lies 40 to 44% of the way from the pure phase to the tetragonal phase, so its piezoelectric constants can be far from an undistorted one's. The polar phase's ions don't respond linearly to fields of ±1 MV/cm in r²SCAN+rVV10, so its linear values may hold only for much smaller ones.", "r²SCAN+rVV10": 34.1, "r²SCAN": 31.6, "PBEsol": 32.0, "HSE06": 28.7}], "agreement": {"margin": 0.3, "all methods": {"on_each_member's_sign": {"agree": 3, "disagree": 0}, "on_each_pair's_order": {"agree": 3, "disagree": 0}}, "r²SCAN against r²SCAN+rVV10": {"on_each_member's_sign": {"agree": 3, "disagree": 0}, "on_each_pair's_order": {"agree": 3, "disagree": 0}, "mean_difference": -0.3, "mean_absolute_difference_as_percent_of_the_mean_size": 4.8, "mean_absolute_difference_in_changes_between_members_as_percent_of_their_mean_size": 36.3}, "PBEsol against r²SCAN+rVV10": {"on_each_member's_sign": {"agree": 3, "disagree": 0}, "on_each_pair's_order": {"agree": 3, "disagree": 0}, "mean_difference": 0.133, "mean_absolute_difference_as_percent_of_the_mean_size": 5.3, "mean_absolute_difference_in_changes_between_members_as_percent_of_their_mean_size": 38.5}, "HSE06 against r²SCAN+rVV10": {"on_each_member's_sign": {"agree": 3, "disagree": 0}, "on_each_pair's_order": {"agree": 3, "disagree": 0}, "mean_absolute_difference_as_percent_of_the_mean_size": 7.0, "mean_absolute_difference_in_changes_between_members_as_percent_of_their_mean_size": 57.1}, "LDA against r²SCAN+rVV10": {"on_each_member's_sign": {"disagree": 0}, "on_each_pair's_order": {"agree": 1, "disagree": 0}, "mean_difference": -0.4, "mean_absolute_difference_as_percent_of_the_mean_size": 1.5, "mean_absolute_difference_in_changes_between_members_as_percent_of_their_mean_size": 10.5}}}, {"quantity": "the polar phase's e33, in C/m²", "methods_and_checks": ["DFT, for one domain at 0 K, from structures that the learned potential PET-MAD proposed. Each functional has its own relaxations. Signs are for an axis along the polarisation, as counted from the fluorite structure. This quantity wasn't checked against measurements in HfO2 or ZrO2."], "members": [{"member": "n = 0 (Zr32O64)", "r²SCAN+rVV10": -1.66, "r²SCAN": -1.48, "PBEsol": -1.56, "LDA": -1.78, "HSE06": -1.41}, {"member": "n = 1 (Zr30Al2O63)", "r²SCAN+rVV10": -1.83, "r²SCAN": -1.64, "PBEsol": -1.76, "LDA": -2.02, "HSE06": -1.57}, {"member": "n = 2 (Zr28Al4O62)", "note": "In every method the polar cell lies 40 to 44% of the way from the pure phase to the tetragonal phase, so its piezoelectric constants can be far from an undistorted one's. The polar phase's ions don't respond linearly to fields of ±1 MV/cm in r²SCAN+rVV10, so its linear values may hold only for much smaller ones.", "r²SCAN": -0.52, "PBEsol": -0.79, "HSE06": -0.5}]}, {"quantity": "the polar phase's d33 with its plane clamped, in pm/V", "methods_and_checks": ["DFT, for one domain at 0 K, from structures that the learned potential PET-MAD proposed. Each functional has its own relaxations. Signs are for an axis along the polarisation, as counted from the fluorite structure. This quantity wasn't checked against measurements in HfO2 or ZrO2."], "members": [{"member": "n = 0 (Zr32O64)", "r²SCAN+rVV10": -4.43, "r²SCAN": -3.9, "PBEsol": -4.29, "LDA": -4.76, "HSE06": -3.56}, {"member": "n = 1 (Zr30Al2O63)", "r²SCAN+rVV10": -5.08, "r²SCAN": -4.74, "PBEsol": -5.01, "LDA": -5.4, "HSE06": -4.55}, {"member": "n = 2 (Zr28Al4O62)", "note": "In every method the polar cell lies 40 to 44% of the way from the pure phase to the tetragonal phase, so its piezoelectric constants can be far from an undistorted one's. The polar phase's ions don't respond linearly to fields of ±1 MV/cm in r²SCAN+rVV10, so its linear values may hold only for much smaller ones.", "r²SCAN": -1.56, "PBEsol": -2.15, "HSE06": -1.52}]}, {"quantity": "the tetragonal phase's mean static permittivity", "methods_and_checks": ["DFT, for one domain at 0 K, from structures that the learned potential PET-MAD proposed. Each functional has its own relaxations. Against measurements, the static permittivity of stress-free cells in r²SCAN+rVV10 had errors of −31 to +145% (8 values) in HfO2 and its alloys and −11 to +27% (6 values) in ZrO2 and its alloys."], "members": [{"member": "n = 0 (Zr32O64)", "r²SCAN+rVV10": 48.7, "r²SCAN": 56.8, "PBEsol": 51.5, "LDA": 40.2, "HSE06": 52.3}, {"member": "n = 1 (Zr30Al2O63)", "r²SCAN+rVV10": 34.4, "r²SCAN": 38.1, "PBEsol": 35.8, "LDA": 32.2, "HSE06": 35.6}, {"member": "n = 2 (Zr28Al4O62)", "r²SCAN+rVV10": 35.1, "r²SCAN": 37.5, "PBEsol": 38.5, "LDA": 31.4, "HSE06": 37.0}], "agreement": {"margin": 0.4, "all methods": {"on_each_member's_sign": {"agree": 3, "disagree": 0}, "on_each_pair's_order": {"disagree": 1}}, "r²SCAN against r²SCAN+rVV10": {"on_each_member's_sign": {"agree": 3, "disagree": 0}, "on_each_pair's_order": {"disagree": 1}, "mean_difference": 4.73, "mean_absolute_difference_as_percent_of_the_mean_size": 12.0, "mean_absolute_difference_in_changes_between_members_as_percent_of_their_mean_size": 39.9}, "PBEsol against r²SCAN+rVV10": {"on_each_member's_sign": {"agree": 3, "disagree": 0}, "on_each_pair's_order": {"agree": 3, "disagree": 0}, "mean_difference": 2.53, "mean_absolute_difference_as_percent_of_the_mean_size": 6.4, "mean_absolute_difference_in_changes_between_members_as_percent_of_their_mean_size": 14.0}, "LDA against r²SCAN+rVV10": {"on_each_member's_sign": {"agree": 3, "disagree": 0}, "on_each_pair's_order": {"disagree": 1}, "mean_difference": -4.8, "mean_absolute_difference_as_percent_of_the_mean_size": 12.2, "mean_absolute_difference_in_changes_between_members_as_percent_of_their_mean_size": 44.1}, "HSE06 against r²SCAN+rVV10": {"on_each_member's_sign": {"agree": 3, "disagree": 0}, "on_each_pair's_order": {"agree": 3, "disagree": 0}, "mean_difference": 2.23, "mean_absolute_difference_as_percent_of_the_mean_size": 5.7, "mean_absolute_difference_in_changes_between_members_as_percent_of_their_mean_size": 16.8}}}, {"quantity": "the monoclinic phase's mean static permittivity", "methods_and_checks": ["DFT, for one domain at 0 K, from structures that the learned potential PET-MAD proposed. Each functional has its own relaxations. Against measurements, the static permittivity of stress-free cells in r²SCAN+rVV10 had errors of −31 to +145% (8 values) in HfO2 and its alloys and −11 to +27% (6 values) in ZrO2 and its alloys."], "members": [{"member": "n = 0 (Zr32O64)", "r²SCAN+rVV10": 19.8, "r²SCAN": 20.1, "PBEsol": 20.6, "LDA": 19.5, "HSE06": 19.2}, {"member": "n = 1 (Zr30Al2O63)", "r²SCAN+rVV10": 19.7, "r²SCAN": 19.7, "PBEsol": 20.5, "LDA": 19.2, "HSE06": 18.9}, {"member": "n = 2 (Zr28Al4O62)", "note": "In r²SCAN+rVV10 and r²SCAN the monoclinic cell lies 25 to 26% of the way from the pure phase to the tetragonal phase, so its permittivity can be far from an undistorted one's.", "r²SCAN+rVV10": 18.4, "r²SCAN": 18.7, "PBEsol": 19.0, "LDA": 18.1, "HSE06": 18.0}], "agreement": {"margin": 0.2, "all methods": {"on_each_member's_sign": {"agree": 3, "disagree": 0}, "on_each_pair's_order": {"disagree": 0, "too_close_to_tell": 1}}, "r²SCAN against r²SCAN+rVV10": {"on_each_member's_sign": {"agree": 3, "disagree": 0}, "on_each_pair's_order": {"disagree": 0, "too_close_to_tell": 1}, "mean_difference": 0.2, "mean_absolute_difference_as_percent_of_the_mean_size": 1.0, "mean_absolute_difference_in_changes_between_members_as_percent_of_their_mean_size": 21.4}, "PBEsol against r²SCAN+rVV10": {"on_each_member's_sign": {"agree": 3, "disagree": 0}, "on_each_pair's_order": {"disagree": 0, "too_close_to_tell": 1}, "mean_difference": 0.733, "mean_absolute_difference_as_percent_of_the_mean_size": 3.8, "mean_absolute_difference_in_changes_between_members_as_percent_of_their_mean_size": 14.3}, "LDA against r²SCAN+rVV10": {"on_each_member's_sign": {"agree": 3, "disagree": 0}, "on_each_pair's_order": {"disagree": 0, "too_close_to_tell": 1}, "mean_difference": -0.367, "mean_absolute_difference_as_percent_of_the_mean_size": 1.9, "mean_absolute_difference_in_changes_between_members_as_percent_of_their_mean_size": 14.3}, "HSE06 against r²SCAN+rVV10": {"on_each_member's_sign": {"agree": 3, "disagree": 0}, "on_each_pair's_order": {"disagree": 0, "too_close_to_tell": 1}, "mean_difference": -0.6, "mean_absolute_difference_as_percent_of_the_mean_size": 3.1, "mean_absolute_difference_in_changes_between_members_as_percent_of_their_mean_size": 28.6}}}]}